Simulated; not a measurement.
{"material": "amorphous Si₆₉P₁₆B₁₅ oxide", "nominal_atomic_percent": {"B": 4.99, "O": 66.72, "P": 5.32, "Si": 22.96}, "how_its_cells_were_made": "The learned potential PET-MAD-S 1.6 cooled 6 melts of about 98 atoms (starting temperature 4000 to 4500 K) at 110 to 120 K/ps, with its pressure corrected to DFT's, to 45% of their starting temperature, and then to 300 K in a few ps. VASP, in r²SCAN+rVV10 without spin, then relaxed each glass's atoms and volume at 0 K. Springs kept the hot anions from pairing. So fast a quench leaves more disorder than a real glass has, and the composition may really crystallise or unmix.", "cell": "Number 2 of 6. One cell's values scatter about the glass's.", "atoms_in_the_cell": {"B": 5, "O": 66, "P": 5, "Si": 23}, "structure": {"method": "A learned potential's quench, last relaxed in r²SCAN+rVV10 by our DFT code.", "cubic_cell_side_angstrom": 11.354, "positions_angstrom": {"B": [[10.89, 2.34, 10.39], [8.73, 2.82, 3.36], [5.59, 3.17, 8.84], [5.79, 11.28, 6.38], [4.71, 10.36, 0.13]], "O": [[4.96, 10.23, 6.45], [5.0, 3.21, 4.74], [9.82, 2.58, 9.52], [1.87, 5.46, 10.76], [3.34, 10.4, 0.01], [3.37, 1.28, 4.42], [8.7, 6.87, 0.44], [7.32, 8.9, 5.33], [0.21, 5.05, 8.75], [4.67, 5.77, 6.16], [0.94, 10.36, 1.06], [9.07, 8.75, 9.85], [9.26, 1.65, 2.94], [2.73, 9.77, 7.69], [3.92, 6.97, 11.22], [6.99, 4.72, 5.61], [2.14, 6.55, 1.85], [5.66, 3.79, 7.65], [10.0, 4.58, 1.01], [5.04, 7.33, 3.93], [1.71, 8.18, 11.24], [10.84, 6.97, 10.36], [8.5, 9.65, 3.13], [2.96, 5.78, 4.26], [9.58, 6.82, 8.05], [7.14, 11.22, 6.68], [7.51, 0.12, 1.71], [9.14, 5.08, 9.93], [7.39, 2.9, 3.61], [6.51, 3.45, 9.85], [0.69, 4.7, 2.95], [10.22, 9.04, 0.69], [5.36, 1.18, 6.05], [5.42, 0.15, 0.03], [2.42, 3.65, 8.78], [6.12, 5.09, 3.2], [9.48, 0.06, 8.67], [7.89, 0.8, 10.55], [10.19, 11.06, 2.17], [10.2, 6.47, 2.68], [7.81, 0.27, 4.37], [9.52, 3.96, 3.48], [8.18, 2.15, 6.13], [4.61, 2.25, 9.02], [1.27, 10.33, 9.77], [10.65, 1.07, 10.94], [0.81, 7.01, 4.22], [6.5, 2.36, 0.77], [9.62, 8.07, 4.66], [7.41, 8.53, 8.02], [3.47, 8.05, 5.83], [7.39, 4.59, 0.49], [5.36, 9.19, 0.34], [9.57, 0.05, 6.03], [0.61, 3.13, 10.59], [2.45, 0.97, 8.47], [6.26, 7.32, 10.14], [7.63, 7.33, 3.38], [4.87, 4.27, 0.27], [3.41, 2.6, 6.59], [0.0, 8.95, 2.86], [0.45, 11.08, 7.39], [9.95, 9.23, 7.38], [5.99, 6.98, 1.44], [4.79, 8.2, 8.12], [6.58, 6.16, 7.87]], "P": [[6.19, 3.7, 0.02], [4.2, 2.0, 5.36], [10.99, 9.89, 1.71], [8.16, 8.57, 4.19], [8.16, 0.72, 5.81]], "Si": [[9.69, 7.9, 11.04], [1.75, 10.88, 8.32], [10.79, 7.61, 3.65], [1.88, 9.78, 11.16], [4.02, 6.74, 5.05], [10.23, 10.8, 7.39], [1.31, 4.34, 9.74], [10.47, 4.86, 2.55], [3.2, 2.36, 8.2], [4.0, 9.06, 6.99], [8.81, 5.27, 0.14], [8.62, 0.08, 2.9], [6.84, 0.81, 0.44], [6.0, 5.12, 6.82], [9.34, 1.05, 9.91], [8.98, 8.32, 8.27], [2.39, 6.74, 0.25], [10.3, 5.93, 9.19], [6.41, 3.95, 4.31], [6.18, 6.68, 2.99], [6.22, 7.58, 8.54], [1.68, 5.96, 3.29], [5.38, 7.59, 0.11]]}}, "density": {"method": "The volume that VASP's r²SCAN+rVV10 gave after the learned potential's quench.", "known_error": "It was 4% from the measured density (root mean square) in 45 oxide glasses and dense films.", "g_per_cm3": 2.17}, "thermal_conductivity": {"method": "Calculated by the harmonic theory of Allen and Feldman, in r²SCAN+rVV10 without spin, by our plane-wave PAW DFT code. That relaxed the cell's atoms again at its volume, to 0.003 eV/Å, and found its force constants by perturbation theory, at 500 eV and Γ. They were interpolated to 4×4×4 wavevectors, with the long-ranged forces of the Born charges. A mode's diffusivity sums its couplings to the others by the heat flux, and we gave that sum's delta function a Gaussian's standard deviation of 1.6 meV, which is four spacings of the lower half of the modes. The modes have Bose–Einstein statistics, and the structure is frozen at every temperature. Anharmonicity, the long free paths of sound waves, any electrons' heat and a film's interfaces are left out.", "known_error": "It usually reads low, and it failed its check on films. For about 55 bulk oxide glasses at room temperature, it gave a median 0.8 of the measured value, and 0.65 to 1.1 for eight in ten. About a quarter of those were measured as diffusivities, which we multiplied by our own heat capacities. For 19 oxide and nitride films the median was 0.8 too, but that range was 0.5 to 1.6, and it predicted the changes between one laboratory's films no better than assuming none. In–Zn and In–Ga–Zn oxides read 0.45 to 0.75, and no oxide of Hf or Zr could be checked. Other temperatures are nearly unchecked, and the cold values can be much lower still, as Si₃N₄'s was at 100 K.", "cautions": ["Some of these results are doubtful; see the notes after them."], "at_300_k_w_per_m_k": 0.819, "along_x_y_and_z_at_300_k_w_per_m_k": [0.854, 0.926, 0.676], "by_temperature_w_per_m_k": {"100 K": 0.423, "150 K": 0.574, "200 K": 0.681, "250 K": 0.759, "300 K": 0.819, "400 K": 0.901, "500 K": 0.953, "600 K": 0.987}, "notes_on_the_results": {"cautions": ["In this cell, some interpolated modes away from Γ are imaginary, and are left out."]}}, "dielectric_response": {"method": "Perturbation theory in r²SCAN+rVV10 by our DFT code, on a shifted 2×2×2 mesh, with the ions' part from the harmonic modes at Γ. One soft mode can dominate that part in a cell.", "known_error": "These weren't themselves checked against measurements. In 356 oxide cells both constants were a median 2% above those of a method in VASP, whose static constant erred by about 25% against measured oxides. That one was 1.6 to 1.8 times too high for five of nine films with much La or Zr, and only 0.4 to 0.6 of the four highest measured constants, those of Nb₂O₅, SrTa₂O₆, LaLuO₃ and a bismuth borate.", "electronic_dielectric_constant": 2.13, "static_dielectric_constant": 3.82, "mean_born_charges_e": {"B": 2.21, "O": -1.56, "P": 3.42, "Si": 3.26}}, "run_times": ["r²SCAN+rVV10 relaxation, perturbation theory with a field and Allen–Feldman sums in our DFT code (99 atoms): 440 s on 16 vCPUs (AMD EPYC)."]}